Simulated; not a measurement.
{"material": "RuAl(110) on BeO(10−10) (wurtzite structure)", "family": "metal films on oxides and halides", "design": {"metal": "RuAl(110)", "substrate": "BeO(10-10)"}, "interface": "RuAl(110) on BeO(10−10) (wurtzite structure)", "metal_structure": "caesium chloride", "model": "A clean film on a clean face, at 0 K. It is strained to a common cell with at least six of its atoms to a layer, and never to a smaller one or a multiple of that, even where the two lattices match, so it usually meets the face at many different sites. The work of adhesion is the work to part them, or twice the metal's surface energy if that is less. The contact angle follows from it by the Young–Dupré equation.", "method": "r²SCAN+rVV10 with PAW at 450 eV, in the DFT code. The learned potential PET-MAD searched for the face's reconstruction and the film's placing, and DFT relaxed the lowest that it found, with the ceramic's lower half held and the film's outer layers rigid. There is no dipole correction. Each material's crystal and surface energy, and an insulator's band edges, were calculated once beforehand, and aren't among this design's timed runs.", "check_against_measurements": {"summary": "The work of adhesion was compared with published wetting, mostly read at second hand (Harding 1970, Ogino 1973, Li 1992, Gladkikh 2015, and others). Nearly all is of liquid drops, whose works were divided by 0.78, the median ratio of the liquids' measured tensions to the calculated surface energies. On 46 pairs, changes were 0.73 J/m² off, against 0.84 for predicting none, but changes of substrate alone were no better than predicting none, and Fe, Co and Ni on silica came out about 1 J/m² too low. So the least change is supported only for a change of metal. A single contact angle, fitted to all pairs, does better, at 0.60. Pairs that reacted in the laboratory were left out, though some are allowed here, such as Ti on MgO. The angle was not scored, and the height and the barrier are unchecked. Three pairs that were found later, on Y₂O₃ and BaTiO₃, were missed by 0.4 to 0.6 J/m², and leave those figures nearly as they are. Only 16 of the listed crystals were compared, so the rest are unchecked, as are films of Sb, Bi and compounds.", "properties": {"work of adhesion": {"bar": "missed, with an error in a change of 0.73 J/m² where at most 0.45 was allowed, and 73% of signs right where 80% were needed", "least_change_taken_as_resolved": "0.8 J/m²"}}, "failed": {"a work of adhesion's change between two substrates": "an error in a change of 0.68 J/m², against a bar of 0.45 and 0.60 for predicting no change"}}, "known_limit": "The work to part is the strained film's, while the metal's surface energy is the unstrained one. The contact angle, the cap on the work of adhesion and any interface energy therefore mix the two, and may be biased where the strain changes the film's area by over 5%, as it does in this cell. The size of that bias wasn't calculated.", "warnings": ["The film is perfectly ordered, and none of its elements is let gather at a face. Its contact angle is only formal."], "work_of_adhesion_J_per_m2": 0.93, "work_to_part_J_per_m2": 0.93, "work_to_part_before_sides_relax_J_per_m2": 1.59, "work_to_part_by_PET_MAD_J_per_m2": 0.76, "given_back_as_sides_relax_J_per_m2": {"film": 0.19, "ceramic": 0.47}, "contact_angle_degrees": 131, "metal_surface_energy_J_per_m2": 2.7, "ceramic_surface_energy_mean_of_both_faces_J_per_m2": 1.71, "first_layer_above_highest_ceramic_atom_angstrom": 2.26, "first_layer_to_nearest_ceramic_atom": {"Al–Be": {"least_angstrom": 2.63, "mean_angstrom": 2.76, "film_atoms": 5, "film_atoms_near_the_least": 5, "near_means_within_angstrom": 0.35}, "Al–O": {"least_angstrom": 2.01, "mean_angstrom": 2.65, "film_atoms": 5, "film_atoms_near_the_least": 2, "near_means_within_angstrom": 0.35}, "Ru–Be": {"least_angstrom": 2.51, "mean_angstrom": 2.73, "film_atoms": 5, "film_atoms_near_the_least": 4, "near_means_within_angstrom": 0.35}, "Ru–O": {"least_angstrom": 2.22, "mean_angstrom": 2.62, "film_atoms": 5, "film_atoms_near_the_least": 3, "near_means_within_angstrom": 0.35}}, "in_the_top_angstrom_of_a_cell_of_the_bare_face": "2 O and 2 Be", "area_angstrom2": 58.6, "film_principal_strains": [-0.0049, -0.0603], "angle_as_laid_between_film_shortest_in_plane_bond_and_face_shortest_repeat_degrees": 10.2, "k_mesh": [5, 2, 1], "electron_barrier_with_HSE06_edges_eV": 5.18, "ceramic_HSE06_gap_on_its_mesh_eV": 9.63, "barrier_range_over_the_middle_atoms_eV": 0.56, "barrier_definition": "The bulk's HSE06 conduction edge, lined up on the electrostatic potential at the slab's middle atoms, less the slab's r²SCAN+rVV10 Fermi level. The range is the span of those atoms' line-ups. That span is between single sites of a thin, relaxed slab, and isn't the mean's error. In 173 test designs the innermost atoms alone moved the mean by at most about 0.25 eV.", "bulk_HSE06_and_r2SCAN_edges_seconds_on_16_CPUs": 11, "crystals": ["RuAl is indexed in Pm-3m, with a = 2.977 Å, as DFT relaxed it. It started from the Crystallography Open Database's entry 1527371, which PET-MAD relaxed first."], "structure_relaxed_by_PET_MAD": {"cell_angstrom": [[2.687, 4.362, 0.0], [-10.747, 4.362, 0.0], [0.0, 0.0, 27.359]], "elements": ["Be", "Be", "Be", "Be", "Be", "O", "O", "O", "O", "O", "Be", "Be", "Be", "Be", "Be", "O", "O", "O", "O", "O", "Be", "Be", "Be", "Be", "Be", "O", "O", "O", "O", "O", "Be", "Be", "Be", "Be", "Be", "O", "O", "O", "O", "O", "Be", "Be", "Be", "Be", "Be", "O", "O", "O", "O", "O", "Be", "Be", "Be", "Be", "Be", "O", "O", "O", "O", "O", "Be", "Be", "Be", "Be", "Be", "O", "O", "O", "O", "O", "Be", "Be", "Be", "Be", "Be", "O", "O", "O", "O", "O", "Al", "Al", "Al", "Al", "Al", "Ru", "Ru", "Ru", "Ru", "Ru", "Al", "Al", "Al", "Al", "Al", "Ru", "Ru", "Ru", "Ru", "Ru", "Al", "Al", "Al", "Al", "Al", "Ru", "Ru", "Ru", "Ru", "Ru", "Al", "Al", "Al", "Al", "Al", "Ru", "Ru", "Ru", "Ru", "Ru"], "positions_angstrom": [[-5.374, 3.52, 5.75], [-2.687, 3.52, 5.75], [-0.0, 3.52, 5.75], [-8.06, 3.52, 5.75], [-8.06, 7.883, 5.75], [-5.374, 6.415, 5.5], [-2.688, 6.415, 5.5], [-2.688, 2.053, 5.5], [-8.061, 6.415, 5.5], [-0.001, 2.053, 5.5], [-6.717, 5.857, 6.079], [-4.031, 5.857, 6.079], [-1.344, 5.857, 6.079], [-9.404, 5.857, 6.079], [-1.344, 1.495, 6.079], [-9.404, 4.211, 6.15], [-6.718, 4.211, 6.15], [-4.031, 4.211, 6.15], [1.342, 4.211, 6.15], [-1.344, 4.211, 6.15], [-6.717, 4.408, 7.84], [-4.03, 4.408, 7.84], [-1.344, 4.408, 7.84], [-9.404, 4.408, 7.84], [1.343, 4.408, 7.84], [-6.717, 6.016, 7.819], [-4.03, 6.016, 7.819], [-4.03, 1.653, 7.819], [-9.404, 6.016, 7.819], [-1.344, 1.653, 7.819], [-5.373, 6.549, 8.544], [-5.373, 2.186, 8.544], [-2.687, 2.186, 8.544], [-8.06, 6.549, 8.544], [-0.0, 2.186, 8.544], [-8.06, 3.834, 8.544], [-5.373, 3.834, 8.544], [-2.687, 3.834, 8.544], [-8.06, 8.196, 8.544], [-0.0, 3.834, 8.544], [-5.374, 4.369, 10.118], [-2.679, 4.386, 10.123], [0.006, 4.382, 10.125], [-8.063, 4.365, 10.116], [-0.006, 0.008, 10.121], [-5.38, 6.002, 10.128], [-2.679, 6.018, 10.139], [-2.674, 1.656, 10.151], [-8.071, 5.999, 10.139], [-0.002, 1.643, 10.15], [-6.724, 6.549, 10.813], [-4.036, 6.546, 10.832], [-4.025, 2.225, 10.837], [1.338, 2.19, 10.85], [-1.33, 2.225, 10.845], [-9.408, 3.818, 10.853], [-6.722, 3.82, 10.858], [-4.023, 3.855, 10.86], [1.343, 3.82, 10.872], [-1.333, 3.85, 10.875], [-6.731, 3.638, 12.499], [-4.009, 3.721, 12.528], [-1.323, 3.734, 12.546], [-6.74, 8.009, 12.488], [1.352, 3.671, 12.527], [-6.741, 6.366, 12.492], [-4.073, 6.369, 12.506], [-4.007, 2.082, 12.505], [-9.405, 6.394, 12.562], [-1.313, 2.089, 12.557], [-5.432, 5.74, 13.111], [-2.687, 5.871, 13.161], [-2.667, 1.495, 13.078], [-8.054, 5.77, 13.134], [-0.005, 1.418, 13.204], [-8.09, 4.185, 13.202], [-5.395, 4.179, 13.195], [-2.656, 4.308, 13.21], [-8.052, 8.583, 13.174], [0.045, 4.301, 13.23], [0.281, 4.509, 15.293], [-3.483, 2.764, 15.563], [-4.468, 5.606, 15.609], [-8.192, 3.874, 15.161], [1.392, 1.996, 15.558], [0.068, -0.189, 15.358], [-1.081, 2.361, 15.482], [-2.164, 4.95, 15.391], [-5.784, 3.411, 15.378], [-6.876, 6.054, 15.518], [-0.467, 1.116, 17.588], [-1.569, 3.722, 17.594], [-5.312, 2.004, 17.558], [-6.362, 4.646, 17.58], [-7.474, 7.254, 17.624], [0.86, 3.318, 17.595], [-2.908, 1.514, 17.614], [-3.968, 4.184, 17.644], [-5.028, 6.865, 17.623], [-8.792, 5.036, 17.587], [0.332, 4.62, 19.754], [-3.429, 2.876, 19.754], [-4.504, 5.493, 19.754], [-8.265, 3.748, 19.754], [1.407, 2.003, 19.754], [0.063, -0.178, 19.754], [-1.011, 2.439, 19.754], [-2.086, 5.057, 19.754], [-5.847, 3.312, 19.754], [-6.922, 5.929, 19.754], [-0.474, 1.13, 21.859], [-1.549, 3.748, 21.859], [-5.31, 2.003, 21.859], [-6.385, 4.62, 21.859], [-7.459, 7.238, 21.859], [0.869, 3.312, 21.859], [-2.892, 1.567, 21.859], [-3.967, 4.184, 21.859], [-5.041, 6.802, 21.859], [-8.803, 5.057, 21.859]]}, "structure_relaxed_by_DFT": {"cell_angstrom": [[2.687, 4.362, 0.0], [-10.747, 4.362, 0.0], [0.0, 0.0, 27.359]], "elements": ["Be", "Be", "Be", "Be", "Be", "O", "O", "O", "O", "O", "Be", "Be", "Be", "Be", "Be", "O", "O", "O", "O", "O", "Be", "Be", "Be", "Be", "Be", "O", "O", "O", "O", "O", "Be", "Be", "Be", "Be", "Be", "O", "O", "O", "O", "O", "Be", "Be", "Be", "Be", "Be", "O", "O", "O", "O", "O", "Be", "Be", "Be", "Be", "Be", "O", "O", "O", "O", "O", "Be", "Be", "Be", "Be", "Be", "O", "O", "O", "O", "O", "Be", "Be", "Be", "Be", "Be", "O", "O", "O", "O", "O", "Al", "Al", "Al", "Al", "Al", "Ru", "Ru", "Ru", "Ru", "Ru", "Al", "Al", "Al", "Al", "Al", "Ru", "Ru", "Ru", "Ru", "Ru", "Al", "Al", "Al", "Al", "Al", "Ru", "Ru", "Ru", "Ru", "Ru", "Al", "Al", "Al", "Al", "Al", "Ru", "Ru", "Ru", "Ru", "Ru"], "positions_angstrom": [[-5.374, 3.52, 5.75], [-2.687, 3.52, 5.75], [-0.0, 3.52, 5.75], [-8.06, 3.52, 5.75], [-8.06, 7.883, 5.75], [-5.374, 6.415, 5.5], [-2.688, 6.415, 5.5], [-2.688, 2.053, 5.5], [-8.061, 6.415, 5.5], [-0.001, 2.053, 5.5], [-6.717, 5.857, 6.079], [-4.031, 5.857, 6.079], [-1.344, 5.857, 6.079], [-9.404, 5.857, 6.079], [-1.344, 1.495, 6.079], [-9.404, 4.211, 6.15], [-6.718, 4.211, 6.15], [-4.031, 4.211, 6.15], [1.342, 4.211, 6.15], [-1.344, 4.211, 6.15], [-6.717, 4.408, 7.84], [-4.03, 4.408, 7.84], [-1.344, 4.408, 7.84], [-9.404, 4.408, 7.84], [1.343, 4.408, 7.84], [-6.717, 6.016, 7.819], [-4.03, 6.016, 7.819], [-4.03, 1.653, 7.819], [-9.404, 6.016, 7.819], [-1.344, 1.653, 7.819], [-5.373, 6.549, 8.544], [-5.373, 2.186, 8.544], [-2.687, 2.186, 8.544], [-8.06, 6.549, 8.544], [-0.0, 2.186, 8.544], [-8.06, 3.834, 8.544], [-5.373, 3.834, 8.544], [-2.687, 3.834, 8.544], [-8.06, 8.196, 8.544], [-0.0, 3.834, 8.544], [-5.375, 4.367, 10.13], [-2.68, 4.383, 10.135], [0.004, 4.379, 10.135], [-8.064, 4.365, 10.126], [-0.006, 0.007, 10.134], [-5.381, 6.004, 10.12], [-2.682, 6.018, 10.131], [-2.677, 1.656, 10.14], [-8.071, 6.002, 10.128], [-0.003, 1.645, 10.14], [-6.725, 6.542, 10.825], [-4.038, 6.54, 10.842], [-4.026, 2.214, 10.846], [1.338, 2.183, 10.859], [-1.334, 2.216, 10.854], [-9.407, 3.821, 10.843], [-6.724, 3.822, 10.848], [-4.024, 3.852, 10.85], [1.341, 3.823, 10.858], [-1.335, 3.847, 10.862], [-6.736, 3.65, 12.503], [-4.01, 3.715, 12.534], [-1.328, 3.729, 12.55], [-6.732, 8.02, 12.494], [1.344, 3.675, 12.526], [-6.735, 6.368, 12.477], [-4.074, 6.372, 12.497], [-4.012, 2.071, 12.494], [-9.408, 6.393, 12.538], [-1.324, 2.079, 12.538], [-5.426, 5.74, 13.116], [-2.694, 5.866, 13.163], [-2.676, 1.477, 13.083], [-8.054, 5.795, 13.152], [-0.01, 1.424, 13.2], [-8.085, 4.206, 13.178], [-5.397, 4.182, 13.157], [-2.66, 4.31, 13.174], [-8.056, 8.594, 13.136], [0.034, 4.286, 13.195], [0.301, 4.511, 15.336], [-3.498, 2.74, 15.602], [-4.456, 5.653, 15.628], [-8.168, 3.927, 15.164], [1.36, 1.973, 15.585], [0.078, -0.238, 15.349], [-1.088, 2.365, 15.507], [-2.146, 4.931, 15.428], [-5.781, 3.451, 15.387], [-6.886, 6.111, 15.597], [-0.461, 1.117, 17.614], [-1.572, 3.713, 17.649], [-5.312, 2.013, 17.593], [-6.351, 4.655, 17.636], [-7.492, 7.249, 17.705], [0.855, 3.322, 17.627], [-2.905, 1.506, 17.649], [-3.965, 4.192, 17.658], [-5.034, 6.884, 17.649], [-8.786, 5.021, 17.616], [0.329, 4.622, 19.78], [-3.432, 2.877, 19.78], [-4.507, 5.494, 19.78], [-8.268, 3.749, 19.78], [1.404, 2.004, 19.78], [0.06, -0.177, 19.78], [-1.014, 2.441, 19.78], [-2.089, 5.058, 19.78], [-5.85, 3.313, 19.78], [-6.925, 5.931, 19.78], [-0.477, 1.132, 21.885], [-1.552, 3.749, 21.885], [-5.313, 2.004, 21.885], [-6.388, 4.622, 21.885], [-7.462, 7.239, 21.885], [0.866, 3.313, 21.885], [-2.895, 1.568, 21.885], [-3.97, 4.186, 21.885], [-5.044, 6.803, 21.885], [-8.806, 5.058, 21.885]]}, "run_times": ["search of a film's placings with PET-MAD (120 atoms): 82 s on 16 vCPUs (AMD EPYC).", "r²SCAN+rVV10 relaxation of a slab, 5 runs (40 to 120 atoms): 55 to 484 s each on 16 vCPUs (AMD EPYC, Intel Xeon).", "r²SCAN+rVV10 levels of a slab (120 atoms): 145 s on 16 vCPUs (Intel Xeon)."]}